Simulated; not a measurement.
{"formula": "HoCuIn", "space_group": "P-62m", "property": "orbital make-up of the electronic states", "method": {"name": "r²SCAN, with Löwdin's projections of the states", "program": "our DFT code", "known_error": "In our tests on 61 crystals, our DFT code and VASP agreed within 0.05 eV on a centre and 1 point on a share nine times in ten, but another choice of orbitals often changes a share by 10 to 60% of itself, and typically moves a centre by 0.1 eV, or by 0.3 for an early metal's d and 0.7 for a metal's p."}, "notes": ["Our DFT code projects the states on free atoms' orbitals, made orthogonal by Löwdin's method, and our own script averages over energy, so counts and shares are approximate.", "A shell's centre is the mean energy of the middle 80% of its filled states, over all its element's atoms, and its marks are the means around their 10% and 90% points. Its count includes its share of the bonds, so a formally empty shell has one too.", "Energies are from the Fermi level, and states are counted down to −12 eV, or −17 for Ho 5d, In 5s and In 5p. A shell may have gaps between its marks, so its centre is a mean and needn't be a level. Weight in a distant band can pull a mark far out, and the centre too.", "Densities of states are of both spins, and are converged to about 5%, except beside narrow peaks and in dips. Those at the Fermi level are averaged over about 0.1 eV, so beside a steep edge they take in its tail.", "The rest of the states lies in shells that aren't named, such as most elements' outer s, or in no orbital, as between the atoms. Most metals' empty p shells aren't projected on, so their neighbours' counts and shares take in part of that weight.", "The d shell of Ho is wide enough to take in part of the neighbours' states, so its weight in the filled states and at the Fermi level can be too high.", "These states are calculated without spin–orbit coupling, which would split In 5p.", "The remaining notes are on the crystal's structure and ground state.", "Ho is calculated as trivalent, with its 4f electrons held in the core, so their moment and levels are left out. Its PAW file is pslibrary's, regenerated with an added f projector that was set by agreement with VASP."], "structure": {"cell": {"a": 7.445, "c": 3.84}, "sites": [["Ho", "3f", 0.4097, 0, 0], ["Cu", "1a", 0, 0, 0], ["Cu", "2d", "1/3", "2/3", 0.5], ["In", "3g", 0.7439, 0, 0.5]], "relaxed_in": "r²SCAN", "starting_structure": "a calculated one from the Materials Project"}, "values": {"filled_shells": {"Ho 5d": {"electrons_per_atom": 2.2, "centre_eV": -2.18, "lower_mark_eV": -5.5, "upper_mark_eV": -0.3}, "Cu 3d": {"electrons_per_atom": 9.7, "centre_eV": -3.35, "lower_mark_eV": -3.8, "upper_mark_eV": -2.8}, "In 5s": {"electrons_per_atom": 1.1, "centre_eV": -5.96, "lower_mark_eV": -8.2, "upper_mark_eV": -2.2}, "In 5p": {"electrons_per_atom": 2.5, "centre_eV": -2.54, "lower_mark_eV": -5.9, "upper_mark_eV": -0.5}}, "states_at_the_fermi_level_per_eV_per_atom": 0.35, "mean_states_per_eV_per_atom_in_ranges_from_the_fermi_level": {"−1.5 to 0 eV": 0.54, "−0.3 to 0 eV": 0.45, "0 to 0.3 eV": 0.33, "0 to 1.5 eV": 0.49}, "shares_at_the_fermi_level_percent": {"Ho 5d": 52, "In 5p": 25, "Cu 3d": 6, "In 5s": 2, "the rest": 16}, "states_at_the_fermi_level_per_eV_per_atom_of_its_element": {"Ho 5d": 0.55, "Cu 3d": 0.061, "In 5s": 0.019, "In 5p": 0.27}}, "ground_state": {"method": "r²SCAN", "program": "our DFT code", "energy_above_hull_meV_per_atom": 0, "magnetic_order_without_4f_moments": "none"}, "notes_on_the_results": {"notes": ["Within 1.5 eV of the Fermi level the density of states, per eV and atom and averaged over about 0.1 eV, is highest (0.72) at +1.25 eV. Within 1.5 eV of the Fermi level it is lowest (0.32) at +0.20 eV."]}, "run_times": {"this_property": ["Our DFT code, r²SCAN single point with density of states (9 atoms, 324 k-points, 1,700-point k-mesh for the density of states): 28 s on 16 vCPUs (AMD EPYC)."]}}